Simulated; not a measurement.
{"series": "A molecule breaks one of a surface atom's bonds (the etchant: HF; the surface: diamond(111), with one H on each top C atom; the site: 1; the bond: to H; the atom's end groups: H; the atom's bonds to the solid: 3)", "what_changes": "the proton's relay", "about": "These values are gathered from the members' own records, and the series may have further members that aren't given here. A pair of members is compared in the methods that have both. The methods disagree on it if two put it in opposite orders, each by more than any stated margin, and it's otherwise too close to tell if one is within that margin. Signs are counted likewise. A percentage is null where the mean size is within the margin. Agreement between methods doesn't show that they're right.", "quantities": [{"quantity": "the adsorption energy, in eV", "methods_and_checks": [{"for": ["HF", "H₂O"], "about": "Plane-wave PAW DFT on slabs in VASP 6.6.1, with no zero-point terms. A learned potential proposed the structures, r²SCAN+rVV10 converged them, and any other method is a single point on those. Where 17 saddles from the same search were set against experiments, mostly for small molecules on silicon and metals, r²SCAN+rVV10's energy from the gas was off by 0.38 eV on average (70% of their mean size), and too low in 16. Against seven measured activation energies of eliminations from silanes, halodisilanes and germanes in the gas, r²SCAN+rVV10 with zero-point terms was off by 0.18 eV on average (8%), and missed our mark on the changes between like reactions (0.28 eV off, or about 100% of their mean size). On those molecules ωB97M-V (7%) and CCSD(T) (5%) met our marks. The highest step of one atom's removal didn't predict the measured activation energies of eight whole etches of Si and SiO₂, and missed our mark. Three of those, all by halogens or their atoms, had a stage for which no path to a stable product was found, and the other five were off by 0.8 eV on average (about 80%). These checks, and any counts of repeated searches, are from calculations in our DFT code, another code. The quickest 26 of 28 steps that were searched afresh in both codes had the same sort of outcome, though in one a search found only a part of the path. Their r²SCAN+rVV10 barriers and other energies differed by a mean 0.018 eV (under 2%), and by at most 0.05 eV but for two reaction energies (0.13 and 0.28 eV), whose searches probably found different products. The other 2 weren't compared. RPBE has no dispersion term, so can put a state that dispersion binds, as it does a large adsorbed molecule, far too high. The methods' agreement is therefore also counted without it."}, {"for": ["none"], "about": "Plane-wave PAW DFT on slabs in VASP 6.6.1, with no zero-point terms. A learned potential proposed the structures, r²SCAN+rVV10 converged them, and any other method is a single point on those. Where 17 saddles from the same search were set against experiments, mostly for small molecules on silicon and metals, r²SCAN+rVV10's energy from the gas was off by 0.38 eV on average (70% of their mean size), and too low in 16. Against seven measured activation energies of eliminations from silanes, halodisilanes and germanes in the gas, r²SCAN+rVV10 with zero-point terms was off by 0.18 eV on average (8%), and missed our mark on the changes between like reactions (0.28 eV off, or about 100% of their mean size). On those molecules ωB97M-V (7%) and CCSD(T) (5%) met our marks. The highest step of one atom's removal didn't predict the measured activation energies of eight whole etches of Si and SiO₂, and missed our mark. Three of those, all by halogens or their atoms, had a stage for which no path to a stable product was found, and the other five were off by 0.8 eV on average (about 80%). These checks, and any counts of repeated searches, are from calculations in our DFT code, another code. The quickest 26 of 28 steps that were searched afresh in both codes had the same sort of outcome, though in one a search found only a part of the path. Their r²SCAN+rVV10 barriers and other energies differed by a mean 0.018 eV (under 2%), and by at most 0.05 eV but for two reaction energies (0.13 and 0.28 eV), whose searches probably found different products. The other 2 weren't compared. RPBE has no dispersion term, so can put a state that dispersion binds, as it does a large adsorbed molecule, far too high. The methods' agreement is therefore also counted without it. A value “on a cluster” is a hybrid's on the slab, corrected to the named method on a cluster that is cut from it, and so isn't independent of that hybrid's."}], "members": [{"member": "HF", "r²SCAN+rVV10": -0.52, "HSE06-D3(BJ)": -0.43, "rev-vdW-DF2": -0.44, "RPBE": -0.12}, {"member": "H₂O", "r²SCAN+rVV10": -0.7, "HSE06-D3(BJ)": -0.63, "rev-vdW-DF2": -0.63, "RPBE": -0.25}, {"member": "none", "r²SCAN+rVV10": -0.13, "CCSD(T) on a cluster": -0.09, "HSE06-D3(BJ)": -0.1, "rev-vdW-DF2": -0.1, "RPBE": 0.04, "ωB97M-V on a cluster": -0.09}], "agreement": {"margin": 0.03, "all methods but RPBE and CCSD(T) on a cluster and ωB97M-V on a cluster": {"on_each_member's_sign": {"agree": 3, "disagree": 0}, "on_each_pair's_order": {"agree": 3, "disagree": 0}}, "all methods": {"on_each_member's_sign": {"agree": 2, "disagree": 1}, "on_each_pair's_order": {"agree": 3, "disagree": 0}}, "HSE06-D3(BJ) against r²SCAN+rVV10": {"on_each_member's_sign": {"agree": 3, "disagree": 0}, "on_each_pair's_order": {"agree": 3, "disagree": 0}, "mean_difference": 0.0633, "mean_absolute_difference_as_percent_of_the_mean_size": 14.1, "mean_absolute_difference_in_changes_between_members_as_percent_of_their_mean_size": 10.5}, "rev-vdW-DF2 against r²SCAN+rVV10": {"on_each_member's_sign": {"agree": 3, "disagree": 0}, "on_each_pair's_order": {"agree": 3, "disagree": 0}, "mean_difference": 0.06, "mean_absolute_difference_as_percent_of_the_mean_size": 13.3, "mean_absolute_difference_in_changes_between_members_as_percent_of_their_mean_size": 8.8}, "RPBE against r²SCAN+rVV10": {"on_each_member's_sign": {"agree": 2, "disagree": 1}, "on_each_pair's_order": {"agree": 3, "disagree": 0}, "mean_difference": 0.34, "mean_absolute_difference_as_percent_of_the_mean_size": 75.6, "mean_absolute_difference_in_changes_between_members_as_percent_of_their_mean_size": 49.1}}}, {"quantity": "the reaction energy, in eV", "methods_and_checks": [{"for": ["HF", "H₂O"], "about": "Plane-wave PAW DFT on slabs in VASP 6.6.1, with no zero-point terms. A learned potential proposed the structures, r²SCAN+rVV10 converged them, and any other method is a single point on those. Where 17 saddles from the same search were set against experiments, mostly for small molecules on silicon and metals, r²SCAN+rVV10's energy from the gas was off by 0.38 eV on average (70% of their mean size), and too low in 16. Against seven measured activation energies of eliminations from silanes, halodisilanes and germanes in the gas, r²SCAN+rVV10 with zero-point terms was off by 0.18 eV on average (8%), and missed our mark on the changes between like reactions (0.28 eV off, or about 100% of their mean size). On those molecules ωB97M-V (7%) and CCSD(T) (5%) met our marks. The highest step of one atom's removal didn't predict the measured activation energies of eight whole etches of Si and SiO₂, and missed our mark. Three of those, all by halogens or their atoms, had a stage for which no path to a stable product was found, and the other five were off by 0.8 eV on average (about 80%). These checks, and any counts of repeated searches, are from calculations in our DFT code, another code. The quickest 26 of 28 steps that were searched afresh in both codes had the same sort of outcome, though in one a search found only a part of the path. Their r²SCAN+rVV10 barriers and other energies differed by a mean 0.018 eV (under 2%), and by at most 0.05 eV but for two reaction energies (0.13 and 0.28 eV), whose searches probably found different products. The other 2 weren't compared. RPBE has no dispersion term, so can put a state that dispersion binds, as it does a large adsorbed molecule, far too high. The methods' agreement is therefore also counted without it. A relay comes back unchanged, so it can't change this energy. Any differences here only show which forms of the surface and the product each case's search found."}, {"for": ["none"], "about": "Plane-wave PAW DFT on slabs in VASP 6.6.1, with no zero-point terms. A learned potential proposed the structures, r²SCAN+rVV10 converged them, and any other method is a single point on those. Where 17 saddles from the same search were set against experiments, mostly for small molecules on silicon and metals, r²SCAN+rVV10's energy from the gas was off by 0.38 eV on average (70% of their mean size), and too low in 16. Against seven measured activation energies of eliminations from silanes, halodisilanes and germanes in the gas, r²SCAN+rVV10 with zero-point terms was off by 0.18 eV on average (8%), and missed our mark on the changes between like reactions (0.28 eV off, or about 100% of their mean size). On those molecules ωB97M-V (7%) and CCSD(T) (5%) met our marks. The highest step of one atom's removal didn't predict the measured activation energies of eight whole etches of Si and SiO₂, and missed our mark. Three of those, all by halogens or their atoms, had a stage for which no path to a stable product was found, and the other five were off by 0.8 eV on average (about 80%). These checks, and any counts of repeated searches, are from calculations in our DFT code, another code. The quickest 26 of 28 steps that were searched afresh in both codes had the same sort of outcome, though in one a search found only a part of the path. Their r²SCAN+rVV10 barriers and other energies differed by a mean 0.018 eV (under 2%), and by at most 0.05 eV but for two reaction energies (0.13 and 0.28 eV), whose searches probably found different products. The other 2 weren't compared. RPBE has no dispersion term, so can put a state that dispersion binds, as it does a large adsorbed molecule, far too high. The methods' agreement is therefore also counted without it. A value “on a cluster” is a hybrid's on the slab, corrected to the named method on a cluster that is cut from it, and so isn't independent of that hybrid's. A relay comes back unchanged, so it can't change this energy. Any differences here only show which forms of the surface and the product each case's search found."}], "members": [{"member": "HF", "r²SCAN+rVV10": 0.62, "HSE06-D3(BJ)": 0.82, "rev-vdW-DF2": 0.61, "RPBE": 0.84}, {"member": "H₂O", "r²SCAN+rVV10": 0.61, "HSE06-D3(BJ)": 0.82, "rev-vdW-DF2": 0.61, "RPBE": 0.84}, {"member": "none", "r²SCAN+rVV10": 0.61, "CCSD(T) on a cluster": 0.81, "HSE06-D3(BJ)": 0.82, "rev-vdW-DF2": 0.61, "RPBE": 0.84, "ωB97M-V on a cluster": 0.74}], "agreement": {"margin": 0.03, "all methods but RPBE and CCSD(T) on a cluster and ωB97M-V on a cluster": {"on_each_member's_sign": {"agree": 3, "disagree": 0}, "on_each_pair's_order": {"agree": 0, "disagree": 0, "too_close_to_tell": 3}}, "all methods": {"on_each_member's_sign": {"agree": 3, "disagree": 0}, "on_each_pair's_order": {"agree": 0, "disagree": 0, "too_close_to_tell": 3}}, "HSE06-D3(BJ) against r²SCAN+rVV10": {"on_each_member's_sign": {"agree": 3, "disagree": 0}, "on_each_pair's_order": {"agree": 0, "disagree": 0, "too_close_to_tell": 3}, "mean_difference": 0.207, "mean_absolute_difference_as_percent_of_the_mean_size": 33.7, "mean_absolute_difference_in_changes_between_members_as_percent_of_their_mean_size": null}, "rev-vdW-DF2 against r²SCAN+rVV10": {"on_each_member's_sign": {"agree": 3, "disagree": 0}, "on_each_pair's_order": {"agree": 0, "disagree": 0, "too_close_to_tell": 3}, "mean_difference": -0.00333, "mean_absolute_difference_as_percent_of_the_mean_size": 0.5, "mean_absolute_difference_in_changes_between_members_as_percent_of_their_mean_size": null}, "RPBE against r²SCAN+rVV10": {"on_each_member's_sign": {"agree": 3, "disagree": 0}, "on_each_pair's_order": {"agree": 0, "disagree": 0, "too_close_to_tell": 3}, "mean_difference": 0.227, "mean_absolute_difference_as_percent_of_the_mean_size": 37.0, "mean_absolute_difference_in_changes_between_members_as_percent_of_their_mean_size": null}}}]}